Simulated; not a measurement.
{"material": "amorphous Zr₀.₇Ta₀.₃O₂.₁₅ on SiGe₃", "family": "amorphous insulators on silicon, germanium and other cubic channels", "design": {"channel": "SiGe3", "host": "Zr", "guest": "Ta", "share": 0.3, "nitrogen": 0}, "what": "one periodic stack of amorphous Zr₀.₇Ta₀.₃O₂.₁₅ and SiGe₃(001), with two interfaces", "formula": "Ta12Zr28Ge64O102Si24", "method": "A stack is periodic, with two abrupt interfaces on SiGe₃(001), and has no native oxide, interlayer, hydrogen or fixed charge. The insulator has just enough extra anions to take the electrons of the faces' cut bonds. The channel is an unstrained, ordered cell of eight atoms, and not a random alloy. The insulator was melted and quenched between the faces by the learned potential PET-MAD, with every mass set to 25 u, under restraints that keep the channel whole, its back bonds free of anions, the anions apart and the film unpolarised. Then r²SCAN relaxed it for up to about eight steps at one k-point, with the channel's inner planes held, and lined up the two sides by the potentials at their atoms. The insulator's edges are medians over 6 cells of the glass alone, which PET-MAD quenched and r²SCAN relaxed. They are from PBE0 with 1/ε∞ of exact exchange, in one snapshot of PET-MAD's zero-point and 300 K vibrations. The channel's edges are HSE06's at r²SCAN's lattice, with the valence edge raised as spin–orbit coupling raises r²SCAN's. The code is our DFT code, but for the channel's lattice and spin–orbit shift and the glass's ε∞, which are VASP's.", "check_against_measurements": {"summary": "This method failed its check, against internal photoemission from one group on 12 channels and photoemission from seven groups on silicon. Between channels, a change in the insulator's conduction edge over the channel's valence edge was 0.68 eV off (root mean square), where 0.5 was allowed and predicting no change gives 0.70. A change of insulator was 0.69 eV off for electrons, against 0.64, and 0.87 for holes, against 0.92. Without silica, both were about twice as far off as predicting no change. Against internal photoemission, the conduction edges of insulators other than silica lay 0.5 eV too low on silicon, on average, and 0.5 eV too high on germanium. Barriers for holes were 0.7 eV too high on average, and Al₂O₃'s and HfO₂'s on silicon 0.9 to 2.3 eV too high. Nine of the alloy channels weren't compared, SiGe among them. The channel's gap, which the barrier for electrons subtracts, is unchecked, as are the density, the permittivity and the bonds.", "properties": {}}, "caveats": ["The potential feels no long-range field, and it sets where the ions near the interface end up, and so the interface's dipole. Melting eight pairs again in r²SCAN moved their mean barriers by up to 0.7 eV, and the standard errors leave that out.", "A stack has a gap if r²SCAN gives it over 0.3 eV at its one k-point. The others are averaged in, and the mean is unsound if they are the majority.", "By our own rule, a cell is partly crystallised if its cations' strongest Bragg peak is over half a perfect crystal's. Glassy ones have 0.15 to 0.4 of it, and some lie between.", "The hybrid's gaps of these glasses can miss those of real films by about 2 eV either way. Silica's is 9.9 eV against a measured 8.9 (Afanas'ev and Stesmans, 2000)."], "this_stack": {"electron_barrier_ev": 1.585, "hole_barrier_ev": 3.213, "r2scan_gap_at_one_k_point_ev": 1.132}, "mean_of_all_stacks": {"electron_barrier_ev": 1.738, "hole_barrier_ev": 3.062, "percent_with_a_gap": 90.0}, "partly_crystallised": false, "strongest_bragg_peak_of_the_cations": 0.225, "mean_atom_of_the_channel_faces": {"bonds_to_insulator_anions": 2.0, "bonds_to_insulator_cations": 0.0, "bonds_along_the_face": 0.0, "share_with_under_four_bonds": 0.0}, "largest_force_left_ev_angstrom": 0.066, "quench_ps": 13.8, "structure_from_learned_potential": {"lattice_angstrom": [[11.229, 0.0, 0.0], [0.0, 11.229, 0.0], [0.0, 0.0, 32.993]], "sites_fractional": [["Ge", 0.0193, 0.0371, 0.4286], ["Ge", 0.2569, 0.2199, 0.4194], ["Ge", 0.0379, 0.4814, 0.4317], ["Ge", 0.2236, 0.72, 0.4344], ["Ge", 0.5258, 0.0214, 0.4208], ["Ge", 0.7354, 0.2308, 0.4272], ["Ge", 0.5198, 0.5278, 0.4212], ["Ge", 0.7365, 0.7303, 0.4266], ["Ge", 0.3815, 0.1095, 0.3753], ["Ge", 0.3676, 0.6327, 0.3835], ["Ge", 0.8765, 0.1282, 0.3815], ["Ge", 0.8834, 0.6052, 0.3895], ["Si", 0.1456, 0.3722, 0.3813], ["Si", 0.1211, 0.8717, 0.3903], ["Si", 0.6304, 0.3761, 0.3841], ["Si", 0.6377, 0.8759, 0.3825], ["Si", 0.242, 0.9869, 0.3414], ["Si", 0.2545, 0.5027, 0.3401], ["Si", 0.7538, 0.0007, 0.3404], ["Si", 0.7527, 0.498, 0.3425], ["Ge", 0.0052, 0.2563, 0.341], ["Ge", 0.9982, 0.7474, 0.3453], ["Ge", 0.5037, 0.2548, 0.3404], ["Ge", 0.5018, 0.7563, 0.3418], ["Ge", 0.1264, 0.1236, 0.2978], ["Ge", 0.3736, 0.3764, 0.2978], ["Ge", 0.1264, 0.6236, 0.2978], ["Ge", 0.3736, 0.8764, 0.2978], ["Ge", 0.6264, 0.1236, 0.2978], ["Ge", 0.8736, 0.3764, 0.2978], ["Ge", 0.6264, 0.6236, 0.2978], ["Ge", 0.8736, 0.8764, 0.2978], ["Ge", 0.0014, 0.9986, 0.2543], ["Ge", 0.2486, 0.2514, 0.2543], ["Ge", 0.0014, 0.4986, 0.2543], ["Ge", 0.2486, 0.7514, 0.2543], ["Ge", 0.5014, 0.9986, 0.2543], ["Ge", 0.7486, 0.2514, 0.2543], ["Ge", 0.5014, 0.4986, 0.2543], ["Ge", 0.7486, 0.7514, 0.2543], ["Ge", 0.3736, 0.1236, 0.2118], ["Ge", 0.3736, 0.6236, 0.2118], ["Ge", 0.8736, 0.1236, 0.2118], ["Ge", 0.8736, 0.6236, 0.2118], ["Si", 0.1264, 0.3764, 0.2118], ["Si", 0.1264, 0.8764, 0.2118], ["Si", 0.6264, 0.3764, 0.2118], ["Si", 0.6264, 0.8764, 0.2118], ["Si", 0.2486, 0.9986, 0.1702], ["Si", 0.2486, 0.4986, 0.1702], ["Si", 0.7486, 0.9986, 0.1702], ["Si", 0.7486, 0.4986, 0.1702], ["Ge", 0.0014, 0.2514, 0.1702], ["Ge", 0.0014, 0.7514, 0.1702], ["Ge", 0.5014, 0.2514, 0.1702], ["Ge", 0.5014, 0.7514, 0.1702], ["Ge", 0.1264, 0.1236, 0.1276], ["Ge", 0.3736, 0.3764, 0.1276], ["Ge", 0.1264, 0.6236, 0.1276], ["Ge", 0.3736, 0.8764, 0.1276], ["Ge", 0.6264, 0.1236, 0.1276], ["Ge", 0.8736, 0.3764, 0.1276], ["Ge", 0.6264, 0.6236, 0.1276], ["Ge", 0.8736, 0.8764, 0.1276], ["Ge", 0.0023, 0.9975, 0.0842], ["Ge", 0.2543, 0.2468, 0.0818], ["Ge", 0.9974, 0.5041, 0.0849], ["Ge", 0.2453, 0.7547, 0.0861], ["Ge", 0.5026, 0.9961, 0.0798], ["Ge", 0.7439, 0.2556, 0.0867], ["Ge", 0.5029, 0.497, 0.0831], ["Ge", 0.7472, 0.752, 0.0808], ["Ge", 0.3646, 0.1102, 0.0342], ["Ge", 0.3706, 0.6282, 0.0461], ["Ge", 0.8684, 0.1269, 0.0483], ["Ge", 0.8611, 0.6111, 0.0388], ["Si", 0.1326, 0.3879, 0.0458], ["Si", 0.1219, 0.8703, 0.0415], ["Si", 0.6292, 0.3722, 0.0407], ["Si", 0.6392, 0.8814, 0.0339], ["Si", 0.2566, 0.9516, 0.993], ["Si", 0.2275, 0.5314, 0.0046], ["Si", 0.7551, 0.0373, 0.9961], ["Si", 0.7721, 0.4578, 0.995], ["Ge", 0.9889, 0.2704, 0.0124], ["Ge", 0.0073, 0.7265, 0.0006], ["Ge", 0.5257, 0.2241, 0.9994], ["Ge", 0.4809, 0.7597, 0.0009], ["O", 0.7209, 0.271, 0.786], ["O", 0.3945, 0.703, 0.817], ["O", 0.9681, 0.3613, 0.5502], ["O", 0.5647, 0.1223, 0.8899], ["O", 0.1261, 0.6033, 0.4516], ["O", 0.6747, 0.4967, 0.8234], ["O", 0.9923, 0.1828, 0.8005], ["O", 0.882, 0.3661, 0.9875], ["O", 0.0487, 0.613, 0.7061], ["O", 0.6094, 0.0831, 0.5937], ["O", 0.3056, 0.2274, 0.8774], ["Zr", 0.4005, 0.3605, 0.5008], ["Zr", 0.0409, 0.4957, 0.7533], ["O", 0.7717, 0.9179, 0.5601], ["O", 0.0592, 0.3604, 0.8539], ["Zr", 0.1456, 0.7611, 0.6892], ["O", 0.7106, 0.9031, 0.9127], ["Zr", 0.7776, 0.5758, 0.7778], ["O", 0.9048, 0.7071, 0.7763], ["O", 0.6507, 0.606, 0.5562], ["O", 0.6455, 0.1237, 0.9839], ["O", 0.1425, 0.5656, 0.8063], ["O", 0.0152, 0.3703, 0.4682], ["O", 0.5385, 0.9834, 0.7414], ["O", 0.4574, 0.6861, 0.7404], ["Zr", 0.4687, 0.2636, 0.8939], ["O", 0.0384, 0.1467, 0.8858], ["Ta", 0.9457, 0.0279, 0.6659], ["O", 0.4362, 0.4621, 0.6978], ["O", 0.786, 0.9611, 0.6461], ["O", 0.7719, 0.6515, 0.8842], ["O", 0.0082, 0.7072, 0.6349], ["Zr", 0.1746, 0.2116, 0.8392], ["Zr", 0.6715, 0.0057, 0.8636], ["O", 0.0458, 0.3254, 0.734], ["O", 0.2946, 0.7165, 0.9153], ["O", 0.171, 0.0356, 0.7462], ["O", 0.7915, 0.2715, 0.4742], ["O", 0.726, 0.5884, 0.6671], ["O", 0.4531, 0.9728, 0.4648], ["O", 0.863, 0.0254, 0.9633], ["Ta", 0.2195, 0.2145, 0.6483], ["O", 0.129, 0.6257, 0.9876], ["O", 0.8174, 0.1285, 0.8537], ["O", 0.8356, 0.1707, 0.5562], ["O", 0.108, 0.8487, 0.5582], ["O", 0.1911, 0.7461, 0.7511], ["O", 0.2779, 0.8792, 0.688], ["O", 0.7166, 0.5004, 0.9531], ["Zr", 0.64, 0.9335, 0.6855], ["O", 0.2239, 0.4837, 0.7415], ["Zr", 0.9003, 0.5753, 0.6701], ["Zr", 0.7156, 0.7683, 0.5315], ["O", 0.5385, 0.3206, 0.8408], ["O", 0.8679, 0.5101, 0.7277], ["O", 0.1156, 0.2747, 0.6083], ["Ta", 0.6421, 0.1291, 0.7564], ["O", 0.0841, 0.1443, 0.6783], ["O", 0.3795, 0.2314, 0.6219], ["Ta", 0.022, 0.7181, 0.578], ["O", 0.4911, 0.6633, 0.9574], ["O", 0.9831, 0.9294, 0.7872], ["Zr", 0.5685, 0.6004, 0.695], ["Zr", 0.5021, 0.819, 0.7904], ["O", 0.5055, 0.4833, 0.8988], ["O", 0.4507, 0.4895, 0.4674], ["O", 0.2853, 0.457, 0.5985], ["Zr", 0.8428, 0.8017, 0.9015], ["Ta", 0.1171, 0.5169, 0.8586], ["O", 0.2403, 0.3853, 0.518], ["O", 0.8016, 0.3687, 0.8803], ["O", 0.2388, 0.372, 0.6745], ["O", 0.6906, 0.1235, 0.7054], ["O", 0.942, 0.0629, 0.4737], ["Zr", 0.4298, 0.0699, 0.609], ["Zr", 0.8842, 0.3146, 0.6019], ["O", 0.9701, 0.7751, 0.951], ["Zr", 0.3525, 0.0028, 0.7182], ["O", 0.2862, 0.7736, 0.48], ["O", 0.4151, 0.4501, 0.7823], ["Ta", 0.7722, 0.0545, 0.5916], ["O", 0.6811, 0.7468, 0.7859], ["O", 0.3405, 0.9931, 0.5562], ["Zr", 0.6922, 0.5, 0.8911], ["Zr", 0.9485, 0.2281, 0.502], ["O", 0.5071, 0.2464, 0.7575], ["Ta", 0.0537, 0.161, 0.7438], ["O", 0.7197, 0.3881, 0.6007], ["O", 0.8272, 0.8833, 0.8433], ["O", 0.3136, 0.1776, 0.7027], ["O", 0.5098, 0.3828, 0.5508], ["O", 0.7236, 0.0175, 0.7905], ["O", 0.1439, 0.1307, 0.4413], ["Zr", 0.9624, 0.024, 0.8412], ["O", 0.371, 0.8677, 0.9849], ["O", 0.2623, 0.6415, 0.6605], ["Zr", 0.3217, 0.6169, 0.7708], ["O", 0.0677, 0.192, 0.9748], ["O", 0.2312, 0.2551, 0.7828], ["O", 0.0414, 0.6385, 0.8881], ["O", 0.1766, 0.9566, 0.9505], ["Zr", 0.3279, 0.337, 0.7366], ["O", 0.5411, 0.8138, 0.531], ["O", 0.633, 0.5064, 0.7468], ["O", 0.9174, 0.0938, 0.7227], ["O", 0.6195, 0.6334, 0.4422], ["O", 0.8739, 0.7, 0.5566], ["O", 0.4782, 0.2858, 0.9539], ["Zr", 0.1375, 0.7902, 0.9022], ["Ta", 0.5714, 0.3878, 0.791], ["Zr", 0.1759, 0.8921, 0.7909], ["O", 0.476, 0.007, 0.6632], ["O", 0.3593, 0.2428, 0.4596], ["O", 0.3492, 0.9215, 0.7757], ["O", 0.4994, 0.5427, 0.63], ["O", 0.0187, 0.8923, 0.6857], ["O", 0.1686, 0.8094, 0.8458], ["O", 0.0915, 0.1428, 0.535], ["Ta", 0.3825, 0.5765, 0.9238], ["O", 0.9497, 0.4434, 0.6365], ["Ta", 0.3323, 0.4985, 0.65], ["O", 0.7704, 0.7849, 0.4754], ["Zr", 0.1399, 0.411, 0.5641], ["O", 0.264, 0.5029, 0.8822], ["O", 0.1037, 0.5855, 0.5623], ["Ta", 0.8218, 0.854, 0.7779], ["Zr", 0.8617, 0.3014, 0.8298], ["Zr", 0.3968, 0.8823, 0.5099], ["O", 0.3059, 0.4892, 0.9651], ["O", 0.242, 0.055, 0.6239], ["Zr", 0.0252, 0.0638, 0.9374], ["O", 0.1535, 0.037, 0.8306], ["O", 0.5808, 0.7749, 0.6797], ["O", 0.9107, 0.462, 0.8016], ["O", 0.9985, 0.0102, 0.6106], ["Ta", 0.5934, 0.4817, 0.5852], ["O", 0.7786, 0.8813, 0.7248], ["O", 0.997, 0.9191, 0.8934], ["O", 0.8511, 0.1691, 0.6352], ["O", 0.5473, 0.9126, 0.8374], ["Zr", 0.1418, 0.022, 0.5715], ["O", 0.6191, 0.1315, 0.442]]}, "structure_after_r2scan": {"lattice_angstrom": [[11.229, 0.0, 0.0], [0.0, 11.229, 0.0], [0.0, 0.0, 32.993]], "sites_fractional": [["Ge", 0.0168, 0.0392, 0.4271], ["Ge", 0.256, 0.2202, 0.4184], ["Ge", 0.0349, 0.4833, 0.4296], ["Ge", 0.2201, 0.7205, 0.4318], ["Ge", 0.524, 0.0195, 0.4196], ["Ge", 0.73, 0.2322, 0.4248], ["Ge", 0.5167, 0.5271, 0.4188], ["Ge", 0.7333, 0.7292, 0.4253], ["Ge", 0.3805, 0.1096, 0.3748], ["Ge", 0.3653, 0.6324, 0.3823], ["Ge", 0.8749, 0.1294, 0.3808], ["Ge", 0.8806, 0.6054, 0.389], ["Si", 0.1446, 0.3727, 0.3813], ["Si", 0.1178, 0.8722, 0.3901], ["Si", 0.6272, 0.3765, 0.3829], ["Si", 0.6368, 0.8754, 0.3822], ["Si", 0.241, 0.9868, 0.3409], ["Si", 0.2532, 0.5016, 0.3393], ["Si", 0.7533, 0.0006, 0.3398], ["Si", 0.7513, 0.4977, 0.3416], ["Ge", 0.0053, 0.2565, 0.3404], ["Ge", 0.9975, 0.7471, 0.3445], ["Ge", 0.5029, 0.2538, 0.3394], ["Ge", 0.5015, 0.7561, 0.3411], ["Ge", 0.1264, 0.1236, 0.2978], ["Ge", 0.3736, 0.3764, 0.2978], ["Ge", 0.1264, 0.6236, 0.2978], ["Ge", 0.3736, 0.8764, 0.2978], ["Ge", 0.6264, 0.1236, 0.2978], ["Ge", 0.8736, 0.3764, 0.2978], ["Ge", 0.6264, 0.6236, 0.2978], ["Ge", 0.8736, 0.8764, 0.2978], ["Ge", 0.0014, 0.9986, 0.2543], ["Ge", 0.2486, 0.2514, 0.2543], ["Ge", 0.0014, 0.4986, 0.2543], ["Ge", 0.2486, 0.7514, 0.2543], ["Ge", 0.5014, 0.9986, 0.2543], ["Ge", 0.7486, 0.2514, 0.2543], ["Ge", 0.5014, 0.4986, 0.2543], ["Ge", 0.7486, 0.7514, 0.2543], ["Ge", 0.3736, 0.1236, 0.2118], ["Ge", 0.3736, 0.6236, 0.2118], ["Ge", 0.8736, 0.1236, 0.2118], ["Ge", 0.8736, 0.6236, 0.2118], ["Si", 0.1264, 0.3764, 0.2118], ["Si", 0.1264, 0.8764, 0.2118], ["Si", 0.6264, 0.3764, 0.2118], ["Si", 0.6264, 0.8764, 0.2118], ["Si", 0.2486, 0.9986, 0.1702], ["Si", 0.2486, 0.4986, 0.1702], ["Si", 0.7486, 0.9986, 0.1702], ["Si", 0.7486, 0.4986, 0.1702], ["Ge", 0.0014, 0.2514, 0.1702], ["Ge", 0.0014, 0.7514, 0.1702], ["Ge", 0.5014, 0.2514, 0.1702], ["Ge", 0.5014, 0.7514, 0.1702], ["Ge", 0.1264, 0.1236, 0.1276], ["Ge", 0.3736, 0.3764, 0.1276], ["Ge", 0.1264, 0.6236, 0.1276], ["Ge", 0.3736, 0.8764, 0.1276], ["Ge", 0.6264, 0.1236, 0.1276], ["Ge", 0.8736, 0.3764, 0.1276], ["Ge", 0.6264, 0.6236, 0.1276], ["Ge", 0.8736, 0.8764, 0.1276], ["Ge", 0.0005, 0.9993, 0.0845], ["Ge", 0.2534, 0.248, 0.0818], ["Ge", 0.9978, 0.5045, 0.0848], ["Ge", 0.2447, 0.7547, 0.0859], ["Ge", 0.4997, 0.9974, 0.0798], ["Ge", 0.7435, 0.2555, 0.0866], ["Ge", 0.502, 0.4976, 0.0834], ["Ge", 0.7459, 0.753, 0.0811], ["Ge", 0.3633, 0.1126, 0.0334], ["Ge", 0.37, 0.628, 0.0451], ["Ge", 0.8677, 0.1277, 0.047], ["Ge", 0.8616, 0.6137, 0.0388], ["Si", 0.1317, 0.3882, 0.0444], ["Si", 0.1199, 0.8721, 0.0415], ["Si", 0.6269, 0.3726, 0.0405], ["Si", 0.6358, 0.8831, 0.0337], ["Si", 0.253, 0.9543, 0.9935], ["Si", 0.2246, 0.5349, 0.0037], ["Si", 0.7504, 0.0376, 0.9956], ["Si", 0.7699, 0.4616, 0.9965], ["Ge", 0.9842, 0.2751, 0.0116], ["Ge", 0.0066, 0.7292, 0.0005], ["Ge", 0.5251, 0.2251, 0.9992], ["Ge", 0.4759, 0.7645, 0.0004], ["O", 0.6999, 0.2752, 0.7866], ["O", 0.375, 0.7106, 0.8158], ["O", 0.956, 0.3676, 0.5487], ["O", 0.557, 0.1427, 0.886], ["O", 0.1213, 0.6058, 0.4494], ["O", 0.6631, 0.497, 0.8238], ["O", 0.9768, 0.1875, 0.7997], ["O", 0.8772, 0.369, 0.9865], ["O", 0.0335, 0.6163, 0.7056], ["O", 0.5919, 0.092, 0.5923], ["O", 0.2925, 0.2197, 0.8796], ["Zr", 0.3953, 0.3633, 0.4994], ["Zr", 0.0266, 0.496, 0.7524], ["O", 0.7541, 0.9254, 0.5591], ["O", 0.0546, 0.3612, 0.8537], ["Zr", 0.1276, 0.7639, 0.6877], ["O", 0.6848, 0.9135, 0.9118], ["Zr", 0.7642, 0.58, 0.7784], ["O", 0.8856, 0.7144, 0.7765], ["O", 0.6424, 0.6115, 0.5555], ["O", 0.6451, 0.1274, 0.9816], ["O", 0.1311, 0.5654, 0.8051], ["O", 0.0089, 0.3722, 0.4666], ["O", 0.5181, 0.9898, 0.7407], ["O", 0.441, 0.6961, 0.7395], ["Zr", 0.452, 0.2758, 0.8943], ["O", 0.0285, 0.1456, 0.8851], ["Ta", 0.93, 0.0314, 0.6637], ["O", 0.4211, 0.4693, 0.6964], ["O", 0.7672, 0.9672, 0.6453], ["O", 0.7658, 0.6649, 0.8858], ["O", 0.9982, 0.7093, 0.6338], ["Zr", 0.1655, 0.2111, 0.8398], ["Zr", 0.6526, 0.0146, 0.8621], ["O", 0.036, 0.3256, 0.733], ["O", 0.2847, 0.7174, 0.9119], ["O", 0.151, 0.0397, 0.7452], ["O", 0.7822, 0.2765, 0.4722], ["O", 0.7093, 0.5945, 0.6662], ["O", 0.4483, 0.9749, 0.4639], ["O", 0.8544, 0.0129, 0.9614], ["Ta", 0.2011, 0.2213, 0.6477], ["O", 0.1276, 0.6295, 0.9863], ["O", 0.8054, 0.1343, 0.853], ["O", 0.8225, 0.1758, 0.5552], ["O", 0.1005, 0.8511, 0.5569], ["O", 0.1733, 0.7503, 0.7497], ["O", 0.2577, 0.8849, 0.6863], ["O", 0.7149, 0.5082, 0.9545], ["Zr", 0.6218, 0.9401, 0.6849], ["O", 0.2083, 0.4905, 0.7393], ["Zr", 0.884, 0.5832, 0.6696], ["Zr", 0.7042, 0.7729, 0.5304], ["O", 0.5031, 0.332, 0.8383], ["O", 0.8529, 0.5175, 0.7276], ["O", 0.0951, 0.2846, 0.6086], ["Ta", 0.62, 0.1346, 0.7559], ["O", 0.0665, 0.1457, 0.6767], ["O", 0.3609, 0.2368, 0.6212], ["Ta", 0.013, 0.7215, 0.5768], ["O", 0.4856, 0.6722, 0.9551], ["O", 0.9629, 0.9365, 0.7865], ["Zr", 0.5524, 0.6069, 0.6947], ["Zr", 0.4826, 0.8265, 0.7902], ["O", 0.5057, 0.4877, 0.8995], ["O", 0.4469, 0.488, 0.4649], ["O", 0.2696, 0.4609, 0.5972], ["Zr", 0.8248, 0.8192, 0.9048], ["Ta", 0.1213, 0.5128, 0.8579], ["O", 0.2342, 0.3948, 0.5151], ["O", 0.7925, 0.3755, 0.8803], ["O", 0.2243, 0.378, 0.6732], ["O", 0.6716, 0.1298, 0.7054], ["O", 0.9412, 0.0707, 0.4725], ["Zr", 0.413, 0.0758, 0.6078], ["Zr", 0.878, 0.3189, 0.6012], ["O", 0.9667, 0.7738, 0.9499], ["Zr", 0.3317, 0.0072, 0.7171], ["O", 0.281, 0.7764, 0.4776], ["O", 0.4009, 0.4611, 0.7791], ["Ta", 0.7546, 0.0618, 0.5904], ["O", 0.6623, 0.753, 0.7878], ["O", 0.3272, 0.9991, 0.5551], ["Zr", 0.69, 0.5105, 0.8938], ["Zr", 0.9357, 0.2344, 0.5003], ["O", 0.4902, 0.2554, 0.7557], ["Ta", 0.0319, 0.1606, 0.7434], ["O", 0.7124, 0.3932, 0.5996], ["O", 0.8095, 0.8917, 0.8443], ["O", 0.2935, 0.1823, 0.7017], ["O", 0.5009, 0.3897, 0.5503], ["O", 0.7014, 0.0238, 0.791], ["O", 0.145, 0.1271, 0.439], ["Zr", 0.9486, 0.0278, 0.8417], ["O", 0.3651, 0.8694, 0.9833], ["O", 0.2486, 0.6474, 0.6588], ["Zr", 0.3053, 0.6225, 0.7691], ["O", 0.056, 0.1977, 0.9718], ["O", 0.2249, 0.2631, 0.7842], ["O", 0.0444, 0.6253, 0.8899], ["O", 0.1707, 0.9614, 0.9512], ["Zr", 0.3102, 0.342, 0.7362], ["O", 0.5298, 0.8175, 0.53], ["O", 0.6187, 0.5172, 0.7468], ["O", 0.8973, 0.0973, 0.7204], ["O", 0.6143, 0.6341, 0.4399], ["O", 0.8644, 0.711, 0.5561], ["O", 0.4721, 0.2873, 0.9542], ["Zr", 0.1225, 0.785, 0.9024], ["Ta", 0.5544, 0.3955, 0.7909], ["Zr", 0.1553, 0.8922, 0.7907], ["O", 0.4577, 0.0123, 0.6623], ["O", 0.3552, 0.2414, 0.4599], ["O", 0.3279, 0.9244, 0.774], ["O", 0.4861, 0.5456, 0.6287], ["O", 0.999, 0.8943, 0.6843], ["O", 0.1425, 0.8078, 0.8447], ["O", 0.084, 0.1556, 0.5355], ["Ta", 0.3786, 0.5829, 0.9225], ["O", 0.9313, 0.4504, 0.6371], ["Ta", 0.3184, 0.5044, 0.6484], ["O", 0.7624, 0.7841, 0.4747], ["Zr", 0.1301, 0.4132, 0.5607], ["O", 0.2729, 0.4965, 0.8787], ["O", 0.0894, 0.5869, 0.5597], ["Ta", 0.8006, 0.8601, 0.7791], ["Zr", 0.8434, 0.3054, 0.8294], ["Zr", 0.3862, 0.8864, 0.5085], ["O", 0.3012, 0.4949, 0.963], ["O", 0.2246, 0.0627, 0.6221], ["Zr", 0.0192, 0.0639, 0.9375], ["O", 0.1389, 0.0384, 0.8287], ["O", 0.5652, 0.7812, 0.6779], ["O", 0.8976, 0.4618, 0.8002], ["O", 0.9834, 0.0114, 0.6087], ["Ta", 0.5857, 0.4869, 0.5847], ["O", 0.7553, 0.8876, 0.726], ["O", 0.9842, 0.9204, 0.893], ["O", 0.8374, 0.1726, 0.6338], ["O", 0.5231, 0.9258, 0.8365], ["Zr", 0.1292, 0.0267, 0.5697], ["O", 0.6165, 0.1311, 0.4401]]}, "definitions": "The barrier for holes is the channel's valence edge less the insulator's, and that for electrons is the insulator's conduction edge less the channel's. By our own rule, the glass's valence edge passes over one filled level for every 20 anions, which in oxides usually puts it 0.2 to 0.7 eV under the highest, and with nitrogen can put it further. Its conduction edge passes over up to as many empty levels that are spread over fewer than ten atoms.", "run_times": ["r²SCAN and HSE06 on the channel's crystal in our DFT code (8 atoms): 227 s on 16 vCPUs (AMD EPYC).", "melt, quench and vibrations of the glass with PET-MAD, 6 runs (104 atoms): 2,234 to 3,612 s each on 4 vCPUs (AMD EPYC).", "r²SCAN relaxation of the glass in our DFT code, 6 runs (104 atoms): 154 to 640 s each on 16 vCPUs (AMD EPYC, Intel Xeon).", "levels of the glass in our DFT code, once with HSE06 and twice with dielectric-dependent PBE0, 6 runs (104 atoms): 223 to 588 s each on 16 vCPUs (AMD EPYC, Intel Xeon).", "melt and quench of the insulator on the channel with PET-MAD, 10 runs (230 atoms): 1,165 to 2,558 s each on 16 vCPUs (AMD EPYC).", "r²SCAN relaxation of the stack in our DFT code, 10 runs (230 atoms): 184 to 433 s each on 16 vCPUs (AMD EPYC)."]}